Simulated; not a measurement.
{"formula": "Ag3AuS2", "space_group": "I4_132", "property": "Bader charges", "method": {"name": "r²SCAN, with Bader's analysis of the density", "program": "our DFT code", "known_error": "In our tests on over 100 crystals, our DFT code's and VASP's mean charges of an element differed by 0.01 e in the median, and by about 0.3 e at most, in perchlorates, where our DFT code's match a calculation with all the electrons."}, "notes": ["A Bader charge is not an oxidation state: in a salt it's usually smaller, and in an alloy it also counts how the atoms share the space.", "Our own script averages the atoms' charges, and gives any maximum of the density on a bond between two like atoms of a non-metal or metalloid to those atoms.", "The values leave out spin–orbit coupling.", "The remaining notes are on the crystal's structure and ground state.", "r²SCAN puts Cu's and Ag's filled d levels too high, so such a compound's gap is typically 0.6 to 1.1 eV too narrow, and can close."], "caution": "The crystal's structure or ground state is in some doubt; see the notes after the results.", "structure": {"cell": {"a": 9.775}, "sites": [["Ag", "24f", 0.3842, 0, 0.25], ["Au", "8a", 0.125, 0.125, 0.125], ["S", "16e", 0.2639, 0.2639, 0.2639]], "relaxed_in": "r²SCAN", "starting_structure": "a calculated one from the Open Quantum Materials Database"}, "values": {"mean_charges_e": {"Ag": 0.42, "Au": 0.02, "S": -0.64}, "mean_basin_volumes_Å3": {"Ag": 17.9, "Au": 21.0, "S": 21.0}}, "ground_state": {"method": "r²SCAN", "program": "our DFT code", "energy_above_hull_meV_per_atom": 6, "magnetic_order": "none"}, "notes_on_the_results": {"notes": ["The remaining notes are on the crystal's structure and ground state.", "Learned potentials relaxed some other structures of this formula and put them higher, and DFT didn't calculate them, so one may still be lower."]}, "run_times": {"this_property": ["Our DFT code, r²SCAN single point with Bader charges (24 atoms, 5×5×5 k-mesh): 1.7 min on 4 vCPUs (Intel Xeon)."]}}